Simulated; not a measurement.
{"formula": "Ca2Ir5InSi2", "space_group": "P4/mbm", "property": "Bader charges", "method": {"name": "r²SCAN, with Bader's analysis of the density", "program": "our DFT code", "known_error": "In our tests on over 100 crystals, our DFT code's and VASP's mean charges of an element differed by 0.01 e in the median, and by about 0.3 e at most, in perchlorates, where our DFT code's match a calculation with all the electrons."}, "notes": ["A Bader charge is not an oxidation state: in a salt it's usually smaller, and in an alloy it also counts how the atoms share the space.", "Our own script averages the atoms' charges, and gives any maximum of the density on a bond between two like atoms of a non-metal or metalloid to those atoms.", "Electrons between the atoms, as in an electride, count as an atom's unless the density has a maximum there.", "The values leave out spin–orbit coupling."], "values": {"mean_charges_e": {"Ca": 1.38, "Ir": -1.24, "In": 0.66, "Si": 1.38}, "mean_basin_volumes_Å3": {"Ca": 11.6, "Ir": 22.1, "In": 15.9, "Si": 8.3}}, "structure": {"cell": {"a": 9.883, "c": 3.404}, "sites": [["Ca", "4g", 0.1749, 0.6749, 0], ["Ir", "2c", 0, 0.5, 0.5], ["Ir", "8j", 0.0687, 0.2172, 0.5], ["In", "2a", 0, 0, 0], ["Si", "4g", 0.3759, 0.8759, 0]], "relaxed_in": "r²SCAN", "starting_structure": "a calculated one from the Alexandria database"}, "ground_state": {"method": "r²SCAN", "program": "our DFT code", "energy_above_hull_meV_per_atom": 86, "magnetic_order": "none"}, "run_times": {"this_property": ["Our DFT code, r²SCAN single point with Bader charges (20 atoms, 256 k-points): 50 s on 16 vCPUs (Intel Xeon)."]}}